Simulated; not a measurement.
{"material": "amorphous Hf₀.₆Y₀.₄O₁.₅₄N₀.₁₇ on SiGe", "family": "amorphous insulators on silicon, germanium and other cubic channels", "design": {"channel": "SiGe", "host": "Hf", "guest": "Y", "share": 0.4, "nitrogen": 0.1}, "what": "one cell of amorphous Hf₀.₆Y₀.₄O₁.₅₄N₀.₁₇", "formula": "Hf21Y14N6O54", "method": "Quenched from the melt with the learned potential PET-MAD, which also gave the vibrations, and relaxed with its cell in r²SCAN (our DFT code). The gap with vibrations is from one snapshot, so its difference from the gap at rest is noisy. A gap is at Γ. It passes over one filled level for every 20 anions, and up to as many empty ones that are spread over fewer than ten atoms. The optical permittivity is from r²SCAN in VASP.", "check_against_measurements": {"summary": "This method failed its check, against internal photoemission from one group on 12 channels and photoemission from seven groups on silicon. Between channels, a change in the insulator's conduction edge over the channel's valence edge was 0.68 eV off (root mean square), where 0.5 was allowed and predicting no change gives 0.70. A change of insulator was 0.69 eV off for electrons, against 0.64, and 0.87 for holes, against 0.92. Without silica, both were about twice as far off as predicting no change. Against internal photoemission, the conduction edges of insulators other than silica lay 0.5 eV too low on silicon, on average, and 0.5 eV too high on germanium. Barriers for holes were 0.7 eV too high on average, and Al₂O₃'s and HfO₂'s on silicon 0.9 to 2.3 eV too high. Nine of the alloy channels weren't compared, SiGe among them. The channel's gap, which the barrier for electrons subtracts, is unchecked, as are the density, the permittivity and the bonds.", "properties": {}}, "caveats": ["By our own rule, a cell is partly crystallised if its cations' strongest Bragg peak is over half a perfect crystal's. Glassy ones have 0.15 to 0.4 of it, and some lie between.", "The hybrid's gaps of these glasses can miss those of real films by about 2 eV either way. Silica's is 9.9 eV against a measured 8.9 (Afanas'ev and Stesmans, 2000)."], "quench_ps": 13.8, "partly_crystallised": false, "density_g_cm3": 7.52, "optical_permittivity_zz": 4.265, "gap_ev": {"r2scan": 3.882, "hse06": 4.76, "dielectric_dependent_pbe0": 5.369, "dielectric_dependent_pbe0_with_vibrations": 5.219}, "cations": {"Hf": {"anions_around": 5.857, "median_bond_angstrom": 2.086}, "Y": {"anions_around": 7.0, "median_bond_angstrom": 2.318}}, "largest_force_left_ev_angstrom": 0.049, "structure_from_learned_potential": {"lattice_angstrom": [[11.014, 0.0, 0.0], [0.0, 11.014, 0.0], [0.0, 0.0, 11.014]], "sites_fractional": [["N", 0.1675, 0.8779, 0.0068], ["Y", 0.1962, 0.7762, 0.8042], ["O", 0.0712, 0.9885, 0.5108], ["O", 0.9096, 0.6212, 0.1957], ["Hf", 0.5705, 0.4329, 0.5601], ["Hf", 0.5276, 0.6376, 0.7908], ["N", 0.6711, 0.6651, 0.9105], ["N", 0.0767, 0.3194, 0.8822], ["O", 0.1552, 0.6707, 0.1916], ["O", 0.6851, 0.7399, 0.186], ["Hf", 0.8819, 0.2942, 0.4778], ["O", 0.06, 0.9302, 0.2344], ["Y", 0.4884, 0.445, 0.1025], ["O", 0.5755, 0.8173, 0.7137], ["Y", 0.1002, 0.1007, 0.3457], ["Hf", 0.6577, 0.8798, 0.546], ["Hf", 0.1315, 0.8112, 0.5178], ["O", 0.8933, 0.5136, 0.9669], ["Hf", 0.0378, 0.6323, 0.0569], ["N", 0.2453, 0.702, 0.6159], ["Y", 0.8663, 0.6264, 0.5691], ["Hf", 0.4151, 0.9551, 0.3735], ["O", 0.3189, 0.3854, 0.0041], ["O", 0.7389, 0.1703, 0.1239], ["O", 0.9443, 0.2139, 0.646], ["O", 0.433, 0.511, 0.6648], ["O", 0.3056, 0.9399, 0.7669], ["O", 0.8902, 0.5077, 0.7274], ["Y", 0.8605, 0.3412, 0.1135], ["O", 0.7032, 0.2981, 0.5087], ["Hf", 0.0442, 0.4788, 0.8104], ["O", 0.167, 0.2987, 0.2514], ["N", 0.0705, 0.0586, 0.8141], ["O", 0.8271, 0.9454, 0.1718], ["O", 0.889, 0.1349, 0.3768], ["O", 0.9058, 0.7638, 0.9942], ["O", 0.5586, 0.104, 0.786], ["O", 0.9074, 0.3532, 0.2984], ["Y", 0.9768, 0.9595, 0.042], ["Hf", 0.3186, 0.2867, 0.3773], ["Hf", 0.7486, 0.0615, 0.2748], ["Hf", 0.4761, 0.9393, 0.817], ["O", 0.5983, 0.321, 0.7172], ["O", 0.4532, 0.2822, 0.5206], ["O", 0.4317, 0.2968, 0.2264], ["Y", 0.8683, 0.7896, 0.3001], ["O", 0.9561, 0.4592, 0.4938], ["Hf", 0.7661, 0.6245, 0.0645], ["Y", 0.7703, 0.8268, 0.8439], ["O", 0.732, 0.0453, 0.6101], ["O", 0.8349, 0.0246, 0.8888], ["O", 0.2563, 0.8594, 0.3867], ["O", 0.2522, 0.4691, 0.4115], ["O", 0.5232, 0.4821, 0.8938], ["O", 0.4145, 0.9986, 0.9821], ["Y", 0.1518, 0.2237, 0.6764], ["Hf", 0.6756, 0.1182, 0.9595], ["O", 0.2499, 0.1427, 0.0668], ["O", 0.629, 0.9294, 0.9471], ["O", 0.8054, 0.8168, 0.6433], ["Hf", 0.2108, 0.8403, 0.187], ["O", 0.2983, 0.1827, 0.7993], ["O", 0.1285, 0.6119, 0.8973], ["O", 0.9889, 0.1744, 0.0543], ["O", 0.5587, 0.0433, 0.2571], ["Hf", 0.1675, 0.3106, 0.0604], ["Y", 0.4391, 0.3025, 0.8491], ["O", 0.7501, 0.9216, 0.3969], ["O", 0.6629, 0.5602, 0.6621], ["O", 0.5101, 0.0139, 0.5325], ["O", 0.7424, 0.6752, 0.4223], ["O", 0.0416, 0.8191, 0.6859], ["Y", 0.0639, 0.4832, 0.3173], ["O", 0.0616, 0.4546, 0.1114], ["Hf", 0.595, 0.1629, 0.6111], ["O", 0.5346, 0.5091, 0.4032], ["Y", 0.7309, 0.4502, 0.8327], ["O", 0.0048, 0.7124, 0.4369], ["O", 0.6939, 0.4617, 0.1018], ["O", 0.4203, 0.7524, 0.8869], ["O", 0.1737, 0.2306, 0.4836], ["Hf", 0.9522, 0.1866, 0.8712], ["Hf", 0.2328, 0.041, 0.9101], ["Y", 0.5142, 0.8004, 0.0652], ["Hf", 0.2754, 0.5328, 0.579], ["O", 0.5265, 0.2212, 0.011], ["Hf", 0.5823, 0.6638, 0.3292], ["O", 0.7788, 0.2645, 0.9013], ["O", 0.4787, 0.629, 0.1745], ["O", 0.5227, 0.8002, 0.4288], ["O", 0.3921, 0.8835, 0.1969], ["Hf", 0.4198, 0.1268, 0.1514], ["O", 0.1648, 0.4337, 0.6792], ["Y", 0.9366, 0.9934, 0.6508], ["N", 0.3196, 0.103, 0.3179]]}, "structure_after_r2scan": {"lattice_angstrom": [[11.159, -0.03, -0.533], [-0.03, 10.994, -0.137], [-0.533, -0.137, 10.721]], "sites_fractional": [["N", 0.1572, 0.8668, 0.0026], ["Y", 0.2046, 0.7422, 0.8199], ["O", 0.0853, 0.999, 0.5263], ["O", 0.9172, 0.6353, 0.1941], ["Hf", 0.5619, 0.435, 0.5555], ["Hf", 0.5069, 0.6369, 0.785], ["N", 0.6505, 0.6766, 0.9182], ["N", 0.0572, 0.3235, 0.8925], ["O", 0.1534, 0.6576, 0.1734], ["O", 0.6955, 0.7561, 0.196], ["Hf", 0.8788, 0.3118, 0.4858], ["O", 0.0622, 0.9204, 0.2369], ["Y", 0.4918, 0.442, 0.1015], ["O", 0.5608, 0.8401, 0.7133], ["Y", 0.1039, 0.1056, 0.3331], ["Hf", 0.6586, 0.8869, 0.5538], ["Hf", 0.1638, 0.8169, 0.5364], ["O", 0.8638, 0.5131, 0.9775], ["Hf", 0.0161, 0.6169, 0.0313], ["N", 0.2609, 0.6835, 0.6301], ["Y", 0.9085, 0.6517, 0.5869], ["Hf", 0.4202, 0.9523, 0.3614], ["O", 0.3083, 0.3939, 0.9966], ["O", 0.7343, 0.1855, 0.1394], ["O", 0.9779, 0.2592, 0.6423], ["O", 0.4223, 0.4867, 0.6567], ["O", 0.2714, 0.9192, 0.7506], ["O", 0.8712, 0.4817, 0.6911], ["Y", 0.8589, 0.3511, 0.1299], ["O", 0.7068, 0.3013, 0.5142], ["Hf", 0.0451, 0.4319, 0.7485], ["O", 0.1592, 0.2846, 0.2494], ["N", 0.0485, 0.0545, 0.8106], ["O", 0.8311, 0.9585, 0.1816], ["O", 0.8878, 0.1608, 0.3815], ["O", 0.8934, 0.7633, 0.9891], ["O", 0.5577, 0.1078, 0.7795], ["O", 0.9115, 0.4052, 0.3361], ["Y", 0.9685, 0.9529, 0.0438], ["Hf", 0.3219, 0.2825, 0.3664], ["Hf", 0.7444, 0.0644, 0.2807], ["Hf", 0.4509, 0.9617, 0.8088], ["O", 0.5994, 0.327, 0.7181], ["O", 0.4631, 0.2733, 0.509], ["O", 0.4235, 0.2988, 0.219], ["Y", 0.8817, 0.8008, 0.3062], ["O", 0.0586, 0.4981, 0.5551], ["Hf", 0.7533, 0.6288, 0.0752], ["Y", 0.7396, 0.8408, 0.8528], ["O", 0.7441, 0.0542, 0.6307], ["O", 0.8204, 0.03, 0.9089], ["O", 0.2686, 0.8618, 0.3977], ["O", 0.2642, 0.4676, 0.4025], ["O", 0.5122, 0.486, 0.8935], ["O", 0.3969, 0.9893, 0.9849], ["Y", 0.1619, 0.1672, 0.6586], ["Hf", 0.6667, 0.1339, 0.9596], ["O", 0.2428, 0.1491, 0.0473], ["O", 0.6079, 0.9495, 0.952], ["O", 0.8019, 0.8148, 0.6627], ["Hf", 0.207, 0.8262, 0.1882], ["O", 0.3178, 0.1394, 0.7942], ["O", 0.0824, 0.5883, 0.86], ["O", 0.9875, 0.1702, 0.0659], ["O", 0.5573, 0.0334, 0.2416], ["Hf", 0.1644, 0.3179, 0.0591], ["Y", 0.4037, 0.3255, 0.8222], ["O", 0.7723, 0.9331, 0.4202], ["O", 0.6362, 0.5741, 0.6672], ["O", 0.522, 0.0183, 0.5223], ["O", 0.7752, 0.6746, 0.4273], ["O", 0.0419, 0.7982, 0.6728], ["Y", 0.0719, 0.5239, 0.319], ["O", 0.0482, 0.4509, 0.1197], ["Hf", 0.6044, 0.17, 0.6125], ["O", 0.5558, 0.5019, 0.3879], ["Y", 0.727, 0.4586, 0.8228], ["O", 0.0379, 0.7183, 0.4306], ["O", 0.6951, 0.4685, 0.1291], ["O", 0.4072, 0.7547, 0.8831], ["O", 0.2008, 0.2179, 0.4801], ["Hf", 0.9409, 0.1857, 0.8826], ["Hf", 0.214, 0.0209, 0.9094], ["Y", 0.5136, 0.8088, 0.0646], ["Hf", 0.2501, 0.508, 0.5804], ["O", 0.5152, 0.2277, 0.0028], ["Hf", 0.6075, 0.6593, 0.3295], ["O", 0.777, 0.2728, 0.9096], ["O", 0.4997, 0.631, 0.1653], ["O", 0.5426, 0.7983, 0.4217], ["O", 0.3848, 0.854, 0.1974], ["Hf", 0.4164, 0.1304, 0.135], ["O", 0.2186, 0.3768, 0.7105], ["Y", 0.9354, 0.9713, 0.6429], ["N", 0.3221, 0.0952, 0.2969]]}, "run_times": ["r²SCAN and HSE06 on the channel's crystal in our DFT code (8 atoms): 40 s on 16 vCPUs (AMD EPYC).", "melt, quench and vibrations of the glass with PET-MAD, 6 runs (95 atoms): 874 to 1,043 s each on 4 vCPUs (Intel Xeon).", "r²SCAN relaxation of the glass in our DFT code, 6 runs (95 atoms): 174 to 1,199 s each on 16 vCPUs (AMD EPYC, Intel Xeon).", "levels of the glass in our DFT code, once with HSE06 and twice with dielectric-dependent PBE0, 6 runs (95 atoms): 443 to 606 s each on 16 vCPUs (AMD EPYC, Intel Xeon).", "melt and quench of the insulator on the channel with PET-MAD, 10 runs (220 atoms): 545 to 1,591 s each on 16 vCPUs (AMD EPYC, Intel Xeon).", "r²SCAN relaxation of the stack in our DFT code, 10 runs (220 atoms): 201 to 731 s each on 16 vCPUs (AMD EPYC, Intel Xeon)."]}